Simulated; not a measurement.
{"formula": "UPtAl", "space_group": "P-62m", "property": "plasma frequency and Fermi velocity", "method": {"name": "r²SCAN", "program": "The DFT code and BoltzTraP2 26.3.1", "known_error": "In our tests on 28 metals, its plasma frequencies missed the measured ones by 13% in the median and were mostly too high, most of all in the magnets Fe and FeSn, at 1.7 and 2.6 times the measured."}, "notes": ["BoltzTraP2 interpolated the bands from 268 irreducible k-points. The sums over the Fermi surface are at 300 K, without spin–orbit coupling. The plasma frequency is Drude's, unscreened. All electrons are taken to have one mean free path λ, which isn't calculated. Correlations that make electrons heavier are left out.", "In reality an actinide's 5f bands are much changed by spin–orbit coupling and by correlation, which are left out, so these figures are only a rough guide wherever those bands reach the Fermi level.", "These are the figures of the magnetic order that is given, and can change much with that order.", "The remaining notes are on the crystal's structure and ground state.", "A partly filled 5f shell has several states in r²SCAN, and a calculation can end in one that is up to 0.1 eV per atom above the lowest, with another gap and another ranking of the magnetic orders. In our tests, r²SCAN's volumes for metals with moments on uranium ran from 4% too small to 7% too large.", "DFT can miss strong correlation in the 5f bands of uranium, so the real states at the Fermi level may be quite different.", "r²SCAN can give a metal moments that are too large, or that the real one lacks, and can choose the wrong order."], "caution": "The crystal's structure or ground state is in some doubt; see the notes after the results.", "structure": {"cell": {"a": 7.077, "c": 4.129}, "sites": [["U", "3f", 0.4297, 0, 0], ["Pt", "1a", 0, 0, 0], ["Pt", "2d", "1/3", "2/3", 0.5], ["Al", "3g", 0.7676, 0, 0.5]], "relaxed_in": "r²SCAN", "starting_structure": "a calculated one from the Materials Project"}, "values": {"plasma_frequency_eV": 1.59, "rms_fermi_velocity_1e5_m_per_s": 1.86, "resistivity_times_mean_free_path_1e-16_ohm_m2": 39.8, "lowest_plasma_frequency_eV": 1.35, "highest_plasma_frequency_eV": 1.98, "resistivity_times_mean_free_path_along_best_axis_1e-16_ohm_m2": 24.3, "resistivity_times_mean_free_path_along_worst_axis_1e-16_ohm_m2": 58.5}, "ground_state": {"method": "r²SCAN", "program": "dft", "energy_above_hull_meV_per_atom": 0, "magnetic_order": "antiferromagnetic"}, "notes_on_the_results": {"notes": ["The plasma frequency is 1.35 eV in the ab plane and 1.98 along c, with a root mean square of 1.59. On their own k-mesh, these sums have 0.56 states per eV and atom at the Fermi level.", "The resistivity times λ is 58.5 × 10⁻¹⁶ Ω m² in the ab plane and 24.3 along c, with a harmonic mean of 39.8.", "The remaining notes are on the crystal's structure and ground state.", "The ground state's moments on uranium are the spins alone, without the orbital moments that spin–orbit coupling brings. The real moments on uranium, and their order, may be quite different, and in many such metals they vanish.", "In its magnetic order, a distortion strains the crystal by up to 0.4% and shifts atoms by up to 0.03 Å, which is averaged out in the structure that is given."]}, "run_times": {"this_property": ["r²SCAN single point with band energies, 5 runs (18 atoms, 288 k-points, spin-polarised): from 3.4 min (bands at 48 k-points) to 6.5 min (bands at 320 k-points) on 16 vCPUs (AMD EPYC), summing to 24 min.", "BoltzTraP2, band interpolation and Boltzmann transport, 3 runs (18 atoms, 30 bands): from 5 s (48 irreducible k-points) to 6 s (268 irreducible k-points) on 4 vCPUs (Intel Xeon), summing to 16 s.", "Together these used 6.3 vCPU-hours."]}}